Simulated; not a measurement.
{"formula": "Mg3SeS2", "space_group": "Cc", "property": "second-order optical susceptibility", "method": {"name": "r²SCAN perturbation theory to third order, for the electrons at low frequency with the ions held", "program": "The DFT code, with our own scripts for the figures over directions", "known_error": "In our tests on 17 crystals with gaps over 1.5 eV in r²SCAN, a main entry was typically 15% from the one measured with infrared light and at worst 3 times it, in NaNO₂, and small entries were far rougher."}, "notes": ["The response has local fields but no excitons, and keeps r²SCAN's own gap, which is about 3.7 eV on its k-mesh, though a mesh can miss the band edges.", "d is half of χ⁽²⁾, in Voigt's notation with x along a, y along b and z normal to both. Symmetry, and Kleinman's at low frequency, gives the entries that aren't listed, and all change sign in the inverted crystal.", "A powder's d is Kurtz and Perry's root mean square over orientations, which ignores phase matching. The largest d is a size, without its sign.", "Miller's ratio is the powder's d over the cube of the mean linear susceptibility.", "The remaining notes are on the crystal's structure and ground state.", "The gap in r²SCAN is typically 20 to 30% too narrow, by our tests."], "values": {"powder_d_pm_per_V": 1.65, "largest_d_with_pump_and_harmonic_polarised_alike_pm_per_V": 2.31, "light_polarised_for_that_d": "along z", "d_pm_per_V": {"d33": -2.31, "d11": 1.59, "d12": -1.57, "d32": 1.13, "d31": 1.12, "d13": 0.0}, "refractive_indices_for_light_polarised": {"at θ = 89° from z and φ = 0° from x": 1.982, "along b": 1.983, "at θ = 1° from z and φ = 180° from x": 1.984}, "miller_ratio_pm_per_V": 0.065}, "structure": {"cell": {"a": 7.048, "b": 12.214, "c": 7.043, "beta": 109.4}, "sites": [["Mg", "4a", 0, 0.0828, 0], ["Mg", "4a", 0.0153, 0.2435, 0.5009], ["Mg", "4a", 0.0179, 0.4105, 0.013], ["Se", "4a", 0.3858, 0.0851, 0.1286], ["S", "4a", 0.3856, 0.2524, 0.6301], ["S", "4a", 0.3863, 0.4172, 0.1297]], "relaxed_in": "r²SCAN", "starting_structure": "a calculated one from the Alexandria database"}, "ground_state": {"method": "r²SCAN", "program": "dft", "energy_above_hull_meV_per_atom": 27, "magnetic_order": "none"}, "run_times": {"this_property": ["r²SCAN DFPT Raman tensors and χ⁽²⁾ with their ground state (12 atoms, 3×3×3 k-mesh, 4×4×4 k-mesh for the density and further k-points of its own for the field's response): 2.3 min on 16 vCPUs (AMD EPYC)."]}}